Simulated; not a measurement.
{"formula": "LaPdZn2", "space_group": "Cmcm", "property": "electric field gradients and quadrupole couplings", "method": {"name": "r²SCAN", "program": "our DFT code", "known_error": "In our tests on 74 crystals, 83 quadrupole couplings of various elements lay typically 10% from the measured ones, and within 25% four times in five, though small ones can be far off."}, "notes": ["The gradients are for atoms at rest. Vzz is the tensor's principal value of largest size. A coupling is the size of eQVzz/h, for the isotope's tabulated quadrupole moment Q (Stone, IAEA, INDC(NDS)-0833, 2021).", "The gradient at Pd is what is left of large parts that cancel. In our repeats of gradients over 0.3 × 10²¹ V/m² that passed our other checks, our DFT code's and VASP's sizes differed by over a quarter at 3 of 36 sites of Pd and 12 of 55 of Pt."], "caution": "Some of these results are doubtful; see the notes after them.", "values": {"sites": {"La": {"Vzz_1e21_V_per_m2": 7.22, "asymmetry": 0.33, "Vzz_axis": "along c", "isotope": "139La", "quadrupole_coupling_size_MHz": 36.0, "highest_NQR_line_MHz": 7.62}, "Pd": {"Vzz_1e21_V_per_m2": 17.3, "asymmetry": 0.13, "isotope": "105Pd", "quadrupole_coupling_size_MHz": 276, "highest_NQR_line_MHz": 82.5}, "Zn": {"Vzz_1e21_V_per_m2": -1.64, "asymmetry": 0.74, "isotope": "67Zn", "quadrupole_coupling_size_MHz": 4.83, "highest_NQR_line_MHz": 1.33}}}, "structure": {"cell": {"a": 4.358, "b": 9.969, "c": 7.329}, "sites": [["La", "4c", 0, 0.07, 0.25], ["Pd", "4c", 0, 0.7882, 0.25], ["Zn", "8f", 0, 0.3553, 0.0593]], "relaxed_in": "r²SCAN", "starting_structure": "a calculated one from the Open Quantum Materials Database"}, "ground_state": {"method": "r²SCAN", "program": "our DFT code", "energy_above_hull_meV_per_atom": 0, "magnetic_order": "none"}, "notes_on_the_results": {"notes": ["At Pd and Zn, a coarser mesh of k-points may change the gradient by up to a quarter, or by 0.04 × 10²¹ V/m² where it is small."]}, "run_times": {"this_property": ["Our DFT code, r²SCAN single point with electric field gradients, 2 runs (8 atoms): 14 s (1,344 k-points) and 23 s (2,700 k-points) on 16 vCPUs (AMD EPYC)."]}}